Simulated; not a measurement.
{"formula": "Ho2UO6", "space_group": "Immm", "property": "orbital make-up of the electronic states", "method": {"name": "r²SCAN, with Löwdin's projections of the states", "program": "our DFT code", "known_error": "In our tests on 61 crystals, our DFT code and VASP agreed within 0.05 eV on a centre and 1 point on a share nine times in ten, but another choice of orbitals often changes a share by 10 to 60% of itself, and typically moves a centre by 0.1 eV, or by 0.3 for an early metal's d and 0.7 for a metal's p."}, "notes": ["Our DFT code projects the states on free atoms' orbitals, made orthogonal by Löwdin's method, and our own script averages over energy, so counts and shares are approximate.", "A shell's centre is the mean energy of the middle 80% of its filled states, over all its element's atoms, and its marks are the means around their 10% and 90% points. Its count includes its share of the bonds, so a formally empty shell has one too.", "What a shell has below the lowest energy that is counted, as in the 2s bands of N, O and F, is left out, so its count can be short.", "Energies are from the valence-band top, and states are counted down to −12 eV. A shell may have gaps between its marks, so its centre is a mean and needn't be a level. Weight in a distant band can pull a mark far out, and the centre too.", "In reality the 5f states of U are much changed by spin–orbit coupling and by correlation, which are left out, so their figures are only a rough guide.", "The shares of the highest filled and the lowest empty state are means over any states that are degenerate with them. Those within 0.3 eV can differ, since a flatter band nearby can outweigh that state.", "The rest of the states lies in shells that aren't named, such as most elements' outer s, or in no orbital, as between the atoms. Most metals' empty p shells aren't projected on, so their neighbours' counts and shares take in part of that weight.", "The d shells of Ho and U are wide enough to take in part of the neighbours' states, so their weight in the filled states can be too high.", "The remaining notes are on the crystal's structure and ground state.", "Ho is calculated as trivalent, with its 4f electrons held in the core, so their moment and levels are left out. Its PAW file is pslibrary's, regenerated with an added f projector that was set by agreement with VASP.", "Where empty 5f levels set the gap, that in r²SCAN can be far narrower than a hybrid functional's, and we haven't tested it against measurement.", "With spin–orbit coupling a gap in r²SCAN is usually too narrow, so it needn't be nearer the real one than the gap without.", "The ground state's values with spin–orbit coupling are our DFT code's without it, plus the changes that VASP finds in r²SCAN, since our DFT code can't add it with our PAW files that hold 4f electrons in the core."], "caution": "The crystal's structure or ground state is in some doubt; see the notes after the results.", "structure": {"cell": {"a": 3.799, "b": 5.292, "c": 11.004}, "sites": [["Ho", "4i", 0, 0, 0.3331], ["U", "2a", 0, 0, 0], ["O", "4h", 0, 0.2654, 0.5], ["O", "8l", 0, 0.2421, 0.1572]], "relaxed_in": "r²SCAN", "starting_structure": "a calculated one from the Alexandria database"}, "values": {"filled_shells": {"Ho 5d": {"electrons_per_atom": 1.1, "centre_eV": -2.92, "lower_mark_eV": -4.3, "upper_mark_eV": -1.1}, "U 6d": {"electrons_per_atom": 1.5, "centre_eV": -3.78, "lower_mark_eV": -4.6, "upper_mark_eV": -2.0}, "U 5f": {"electrons_per_atom": 2.4, "centre_eV": -1.95, "lower_mark_eV": -3.5, "upper_mark_eV": -0.8}, "O 2p": {"electrons_per_atom": 4.7, "centre_eV": -2.22, "lower_mark_eV": -4.1, "upper_mark_eV": -0.6}}, "shares_within_0.3_eV_of_the_valence_band_top_percent": {"O 2p": 96, "Ho 5d": 1, "U 5f": 1, "the rest": 2}, "shares_within_0.3_eV_of_the_conduction_band_bottom_percent": {"U 5f": 94, "O 2p": 3, "Ho 5d": 1, "the rest": 1}, "shares_of_the_highest_filled_state_percent": {"O 2p": 99, "the rest": 1}, "shares_of_the_lowest_empty_state_percent": {"U 5f": 96, "O 2p": 1, "Ho 5d": 1, "the rest": 1}}, "ground_state": {"method": "r²SCAN", "program": "our DFT code", "energy_above_hull_meV_per_atom": 0, "magnetic_order_without_4f_moments": "none"}, "notes_on_the_results": {"notes": ["The remaining notes are on the crystal's structure and ground state.", "The ground state's band edges weren't searched for again with spin–orbit coupling, so its gap with that may be too wide."]}, "run_times": {"this_property": ["Our DFT code, r²SCAN single point with density of states (9 atoms, 7×7×7 k-mesh, 16×16×16 k-mesh for the density of states): 31 s on 16 vCPUs (Intel Xeon)."]}}